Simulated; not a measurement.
{"material": "amorphous Al₇₅Hf₂₅ oxynitride with 12% N", "nominal_atomic_percent": {"Al": 29.61, "Hf": 9.87, "N": 7.26, "O": 53.26}, "how_its_cells_were_made": "The learned potential PET-MAD-S 1.6 cooled 6 melts of about 99 atoms (starting temperature 3900 to 4400 K) at 85 to 96 K/ps, with its pressure corrected to DFT's, to 45% of their starting temperature, and then to 300 K in a few ps. VASP, in r²SCAN+rVV10 without spin, then relaxed each glass's atoms and volume at 0 K. Springs kept the hot anions from pairing. So fast a quench leaves more disorder than a real glass has, and the composition may really crystallise or unmix.", "cell": "Number 3 of 6. One cell's values scatter about the glass's.", "atoms_in_the_cell": {"Al": 29, "Hf": 10, "N": 7, "O": 53}, "structure": {"method": "A learned potential's quench, last relaxed in r²SCAN+rVV10 by our DFT code.", "cubic_cell_side_angstrom": 10.356, "positions_angstrom": {"Al": [[9.09, 1.3, 5.83], [2.89, 7.36, 4.46], [8.2, 6.27, 8.72], [9.27, 4.37, 5.84], [4.33, 7.46, 2.05], [8.11, 0.75, 9.96], [1.27, 4.22, 7.7], [9.13, 8.2, 3.11], [6.6, 1.67, 4.82], [2.47, 7.81, 9.95], [0.34, 9.54, 8.22], [2.72, 4.73, 10.35], [3.82, 6.31, 7.65], [0.98, 6.66, 6.59], [4.72, 1.31, 2.88], [10.32, 9.39, 0.59], [7.02, 6.39, 4.42], [6.66, 3.01, 1.04], [3.78, 0.04, 0.37], [5.75, 4.88, 8.96], [0.17, 6.58, 0.76], [6.23, 4.49, 6.06], [0.77, 9.55, 5.3], [8.34, 3.11, 8.34], [1.7, 9.05, 2.34], [1.97, 2.13, 1.73], [6.61, 9.79, 1.79], [9.52, 3.8, 0.98], [5.47, 9.1, 4.71]], "Hf": [[2.97, 2.08, 5.33], [5.8, 0.9, 7.5], [7.14, 6.25, 1.26], [3.15, 9.25, 7.13], [8.18, 8.84, 6.43], [5.7, 8.61, 9.38], [1.23, 4.93, 3.49], [2.74, 1.84, 8.6], [4.28, 4.44, 3.1], [9.37, 1.18, 2.8]], "N": [[3.11, 8.73, 1.11], [7.9, 6.88, 2.94], [2.74, 3.84, 4.29], [0.15, 8.03, 1.86], [4.52, 0.13, 8.98], [3.8, 7.87, 8.69], [1.13, 8.45, 6.87]], "O": [[8.4, 9.74, 2.39], [3.62, 7.44, 6.1], [5.43, 2.91, 2.3], [6.69, 9.23, 7.83], [1.33, 6.4, 4.88], [1.82, 0.16, 8.35], [0.82, 8.47, 9.66], [2.72, 3.86, 1.56], [9.62, 10.3, 6.95], [4.88, 2.0, 4.53], [2.22, 5.66, 7.43], [0.12, 5.1, 1.68], [7.48, 1.57, 8.57], [5.62, 5.2, 4.48], [1.8, 6.24, 0.07], [0.75, 0.15, 1.79], [4.45, 8.15, 3.69], [4.12, 2.05, 7.14], [2.71, 1.43, 0.29], [1.87, 8.79, 4.02], [7.12, 9.76, 0.04], [7.92, 1.69, 1.15], [7.4, 0.46, 5.9], [5.19, 5.81, 1.75], [1.85, 3.62, 9.28], [9.43, 3.29, 9.68], [8.8, 7.47, 7.66], [4.83, 9.97, 6.09], [6.52, 6.6, 9.45], [6.47, 2.78, 6.28], [5.97, 3.42, 9.88], [0.2, 2.6, 1.91], [7.79, 5.29, 5.6], [5.86, 8.17, 1.29], [5.14, 0.47, 1.38], [3.03, 6.29, 2.95], [7.81, 4.31, 1.42], [10.12, 4.1, 4.4], [8.14, 2.08, 4.1], [10.25, 5.21, 7.07], [2.93, 1.34, 3.01], [4.06, 5.25, 9.39], [9.5, 8.59, 4.8], [6.06, 0.04, 3.56], [7.56, 4.69, 8.2], [8.94, 6.43, 10.31], [10.26, 0.73, 4.56], [9.14, 2.83, 6.74], [9.64, 10.35, 9.67], [6.73, 7.96, 5.24], [5.25, 5.31, 7.24], [1.71, 2.72, 6.92], [2.22, 0.26, 5.73]]}}, "density": {"method": "The volume that VASP's r²SCAN+rVV10 gave after the learned potential's quench.", "known_error": "It was 4% from the measured density (root mean square) in 45 oxide glasses and dense films.", "g_per_cm3": 5.25}, "thermal_conductivity": {"method": "Calculated by the harmonic theory of Allen and Feldman, in r²SCAN+rVV10 without spin, by our plane-wave PAW DFT code. That relaxed the cell's atoms again at its volume, to 0.003 eV/Å, and found its force constants by perturbation theory, at 500 eV and Γ. They were interpolated to 4×4×4 wavevectors, with the long-ranged forces of the Born charges. A mode's diffusivity sums its couplings to the others by the heat flux, and we gave that sum's delta function a Gaussian's standard deviation of 1.5 meV, which is four spacings of the lower half of the modes. The modes have Bose–Einstein statistics, and the structure is frozen at every temperature. Anharmonicity, the long free paths of sound waves, any electrons' heat and a film's interfaces are left out.", "known_error": "It usually reads low, and it failed its check on films. For about 55 bulk oxide glasses at room temperature, it gave a median 0.8 of the measured value, and 0.65 to 1.1 for eight in ten. About a quarter of those were measured as diffusivities, which we multiplied by our own heat capacities. For 19 oxide and nitride films the median was 0.8 too, but that range was 0.5 to 1.6, and it predicted the changes between one laboratory's films no better than assuming none. In–Zn and In–Ga–Zn oxides read 0.45 to 0.75, and no oxide of Hf or Zr could be checked. Other temperatures are nearly unchecked, and the cold values can be much lower still, as Si₃N₄'s was at 100 K.", "at_300_k_w_per_m_k": 1.09, "along_x_y_and_z_at_300_k_w_per_m_k": [1.14, 1.05, 1.08], "by_temperature_w_per_m_k": {"100 K": 0.428, "150 K": 0.66, "200 K": 0.844, "250 K": 0.984, "300 K": 1.09, "400 K": 1.23, "500 K": 1.31, "600 K": 1.36}}, "dielectric_response": {"method": "Perturbation theory in r²SCAN+rVV10 by our DFT code, on a shifted 2×2×2 mesh, with the ions' part from the harmonic modes at Γ. One soft mode can dominate that part in a cell.", "known_error": "These weren't themselves checked against measurements. In 356 oxide cells both constants were a median 2% above those of a method in VASP, whose static constant erred by about 25% against measured oxides. That one was 1.6 to 1.8 times too high for five of nine films with much La or Zr, and only 0.4 to 0.6 of the four highest measured constants, those of Nb₂O₅, SrTa₂O₆, LaLuO₃ and a bismuth borate.", "electronic_dielectric_constant": 3.51, "static_dielectric_constant": 12.1, "mean_born_charges_e": {"Al": 2.85, "Hf": 4.55, "N": -2.53, "O": -2.08}}, "run_times": ["r²SCAN+rVV10 relaxation, perturbation theory with a field and Allen–Feldman sums in our DFT code (99 atoms): 288 s on 16 vCPUs (AMD EPYC)."]}